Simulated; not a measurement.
{"formula": "BaAu5", "space_group": "P6/mmm", "property": "Bader charges", "method": {"name": "r²SCAN, with Bader's analysis of the density", "program": "our DFT code", "known_error": "In our tests on over 100 crystals, our DFT code's and VASP's mean charges of an element differed by 0.01 e in the median, and by about 0.3 e at most, in perchlorates, where our DFT code's match a calculation with all the electrons."}, "notes": ["A Bader charge is not an oxidation state: in a salt it's usually smaller, and in an alloy it also counts how the atoms share the space.", "Our own script averages the atoms' charges, and gives any maximum of the density on a bond between two like atoms of a non-metal or metalloid to those atoms.", "Electrons between the atoms, as in an electride, count as an atom's unless the density has a maximum there.", "The values leave out spin–orbit coupling."], "values": {"mean_charges_e": {"Ba": 1.42, "Au": -0.28}, "mean_basin_volumes_Å3": {"Ba": 25.3, "Au": 21.6}}, "structure": {"cell": {"a": 5.829, "c": 4.537}, "sites": [["Ba", "1a", 0, 0, 0], ["Au", "2c", "1/3", "2/3", 0], ["Au", "3g", 0.5, 0, 0.5]], "relaxed_in": "r²SCAN", "starting_structure": "a measured one from the Crystallography Open Database"}, "ground_state": {"method": "r²SCAN", "program": "our DFT code", "energy_above_hull_meV_per_atom": 0, "magnetic_order": "none"}, "run_times": {"this_property": ["Our DFT code, r²SCAN single point with Bader charges (6 atoms, 891 k-points): 16 s on 4 vCPUs (Intel Xeon)."]}}